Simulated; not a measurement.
{"formula": "MnNi9Sn2", "space_group": "P4/mmm", "property": "Bader charges", "method": {"name": "r²SCAN, with Bader's analysis of the density", "program": "our DFT code", "known_error": "In our tests on over 100 crystals, our DFT code's and VASP's mean charges of an element differed by 0.01 e in the median, and by about 0.3 e at most, in perchlorates, where our DFT code's match a calculation with all the electrons."}, "notes": ["A Bader charge is not an oxidation state: in a salt it's usually smaller, and in an alloy it also counts how the atoms share the space.", "Our own script averages the atoms' charges, and gives any maximum of the density on a bond between two like atoms of a non-metal or metalloid to those atoms.", "Electrons between the atoms, as in an electride, count as an atom's unless the density has a maximum there.", "The values leave out spin–orbit coupling.", "The remaining notes are on the crystal's structure and ground state.", "r²SCAN can give a metal moments that are too large, or that the real one lacks, and can choose the wrong order."], "caution": "The crystal's structure or ground state is in some doubt; see the notes after the results.", "values": {"mean_charges_e": {"Mn": 0.69, "Ni": -0.2, "Sn": 0.56}, "mean_basin_volumes_Å3": {"Mn": 10.2, "Ni": 11.8, "Sn": 14.7}}, "structure": {"cell": {"a": 3.656, "c": 10.89}, "sites": [["Mn", "1a", 0, 0, 0], ["Ni", "1c", 0.5, 0.5, 0], ["Ni", "2e", 0, 0.5, 0.5], ["Ni", "2h", 0.5, 0.5, 0.331], ["Ni", "4i", 0, 0.5, 0.1564], ["Sn", "2g", 0, 0, 0.3274]], "relaxed_in": "r²SCAN", "starting_structure": "a calculated one from the Alexandria database"}, "ground_state": {"method": "r²SCAN", "program": "our DFT code", "energy_above_hull_meV_per_atom": 22, "magnetic_order": "ferromagnetic", "kind_of_order_is_decided_in_this_method": false}, "notes_on_the_results": {"notes": ["The remaining notes are on the crystal's structure and ground state.", "The magnetic order is undecided, since the lowest states are too close to rank with confidence."]}, "run_times": {"this_property": ["Our DFT code, r²SCAN single point with Bader charges (12 atoms, 784 k-points, spin-polarised): 57 s on 16 vCPUs (AMD EPYC)."]}}